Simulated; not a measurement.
{"formula": "Y2NiTe", "space_group": "R3m", "property": "relaxed structure and formation energy", "method": {"name": "r²SCAN+rVV10", "program": "dft"}, "notes": ["A learned potential took the relaxation's first steps, and DFT finished it. No distortion of lower symmetry was looked for, except any that an order of spins or orbitals brings, so the crystal may be unstable against one.", "The values with spin–orbit coupling rest on a further run, with no atom moved. All the others leave it out.", "The hull is built from a list of measured and predicted phases of these elements, in the same method. Most of those were relaxed by a learned potential and then loosely by DFT, which in a few left the potential's cell as it was.", "In our tests the cohesive energies of 22 transition metals missed by 0.4 eV per atom on average, and a compound carries its elements' errors in proportion.", "The states at the Fermi level are averaged over about 0.1 eV.", "A label such as Y1 counts that element's sites, in the structure's order.", "Our list of phases has no other structure of this formula, so none was compared."], "structure": {"cell": {"a": 4.089, "c": 21.166}, "sites": [["Y", "3a", 0, 0, 0], ["Y", "3a", 0, 0, 0.1977], ["Ni", "3a", 0, 0, 0.5966], ["Te", "3a", 0, 0, 0.4327]], "relaxed_in": "r²SCAN+rVV10", "before_relaxation": {"source": "a calculated one from the Alexandria database", "space_group": "R3m", "cell": {"a": 4.115, "c": 21.364}, "sites": [["Y", "3a", 0, 0, 0], ["Y", "3a", 0, 0, 0.1974], ["Ni", "3a", 0, 0, 0.5969], ["Te", "3a", 0, 0, 0.4323]]}}, "values": {"formation_energy_eV_per_atom": -0.888, "energy_above_hull_meV_per_atom": 110, "cohesive_energy_eV_per_atom": 4.91, "band_gap_eV": 0.0, "states_at_fermi_level_per_eV_per_atom": 0.32, "unenhanced_sommerfeld_coefficient_mJ_per_K2_per_mol_of_atoms": 0.75, "density_g_per_cm3": 5.92, "volume_Å3_per_atom": 25.54, "magnetic_order": "none", "formation_energy_with_spin_orbit_eV_per_atom": -0.885, "band_gap_with_spin_orbit_eV": 0.0, "states_at_fermi_level_with_spin_orbit_per_eV_per_atom": 0.32, "dimensions_of_bonding": 3, "is_polar": true, "nearest_neighbours_Å": {"Y–Ni": 2.74, "Y–Te": 3.15}, "neighbours": {"Y1": "3 Ni at 2.79 Å and 3 Te at 3.16 Å", "Y2": "3 Ni at 2.74 Å and 3 Te at 3.15 Å", "Ni": "6 Y (3 at 2.74 and 3 at 2.79 Å) [octahedron, angles 85 to 97°]", "Te": "6 Y (3 at 3.15 and 3 at 3.16 Å) [TeY₆ trigonal prism]"}, "shortest_distances_of_other_pairs_Å": {"Y–Y": 3.72}, "lowest_mixture_of_other_formulas": [{"formula": "Y6NiTe5", "space_group": "C2/m", "share_of_atoms": 0.6, "formation_energy_eV_per_atom": -1.422, "structure_is_by_analogy": true}, {"formula": "YNi", "space_group": "Pnma", "share_of_atoms": 0.4, "formation_energy_eV_per_atom": -0.363, "structure_is_from": "the Materials Project"}], "energy_above_that_mixture_meV_per_atom": 110}, "notes_on_the_results": {"notes": ["Through its 3 Te, each Y shares a face with 1 Y, and corners with 12 Y (Y–Te–Y 81 to 136°). That count leaves out Ni.", "The formation energy is relative to hcp Y (ferromagnetic in r²SCAN+rVV10, unlike the real metal; the moments lower that metal by about 40 meV per Y atom), ferromagnetic fcc Ni and trigonal Te.", "No lower state came from starting with parallel spins."], "on_the_method": {"known_error": "On compounds with a large volume per atom in our tests, it missed measured formation enthalpies by 0.06 eV per atom and volumes by 1.7% on average. Its competing phases and elements may have used any of our builds. Put on one zero, their energies agreed within 0.13 meV per atom in nine of ten, but about one magnetic run in fifty ended in another state."}}, "run_times": {"relaxation_and_ground_state": ["The learned potential PET-OMat, first guess at the structure, which DFT may not use (4 atoms): 8 s on 4 vCPUs (Intel Xeon).", "r²SCAN+rVV10 single point, 4 runs (4 atoms): from 10 s (392 k-points, light settings) to 18 s (392 k-points, spin-polarised, light settings) on 4 vCPUs (Intel Xeon), summing to 59 s.", "r²SCAN+rVV10 relaxation (4 atoms, 400 k-points, 5 steps): 19 s on 4 vCPUs (Intel Xeon).", "r²SCAN+rVV10 relaxation (4 atoms, 2,048 k-points, 4 steps): 15 s on 16 vCPUs (Intel Xeon).", "r²SCAN+rVV10 single point with band energies (4 atoms, 500 k-points, bands at 213 k-points): 25 s on 4 vCPUs (Intel Xeon).", "r²SCAN+rVV10 single point with density of states (4 atoms, 1,372 k-points): 35 s on 4 vCPUs (Intel Xeon).", "r²SCAN+rVV10+SOC single point with density of states (4 atoms, 1,372 k-points): 11 s on 16 vCPUs (AMD EPYC).", "Together these used 17 vCPU-minutes."]}}